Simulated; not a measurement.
{"formula": "LaCrO4", "space_group": "I4_1/amd", "property": "electronic permittivity and Born charges", "method": {"name": "HSE06 perturbation theory, with the ions held, on the structure from r²SCAN+U (U = 1 eV on Cr), in its magnetic order", "program": "dft", "known_error": "In our tests of HSE06 on 15 magnetic insulators, beside four in which it gave no value or didn't finish, the electronic permittivity was typically 6% from the measured one, and no crystal's mean error was much over 10%, except in two compounds of Eu, whose values were 20 and 51% too high."}, "notes": ["The indices and the reflectance, at normal incidence, hold well below the gap and above the vibrations, and the polarisability is by Clausius and Mossotti's relation. A single permittivity is a mean over directions, and the single index and the reflectance follow from the mean electronic permittivity. The principal indices are listed lowest first, and the birefringence is their spread.", "Tensors have x along a and y in the plane of a and b, and a Born tensor is that of the atom at its site's listed position, with a row for each direction of the field.", "The structure's stability wasn't tested in HSE06.", "The remaining notes are on the crystal's structure and ground state.", "r²SCAN+U can choose the wrong magnetic order, or give one to a crystal that really has none."], "caution": "Some of these results are doubtful; see the notes after them.", "values": {"electronic_permittivity": 3.91, "refractive_index": 1.98, "principal_refractive_indices": [1.91, 1.91, 2.104], "birefringence": 0.194, "reflectance_below_the_gap": 0.108, "electronic_polarisability_Å3_per_formula_unit": 10.6, "electronic_permittivity_tensor": [[3.65, 0, 0], [0, 3.65, 0], [0, 0, 4.43]], "born_charges_e": [{"site": "La", "mean": 4.67, "tensor": [[4.31, 0, 0], [0, 4.31, 0], [0, 0, 5.4]]}, {"site": "Cr", "mean": 3.93, "tensor": [[3.79, 0, 0], [0, 3.79, 0], [0, 0, 4.21]]}, {"site": "O", "mean": -2.15, "tensor": [[-0.89, 0, 0], [0, -3.16, -1.23], [0, -1.14, -2.4]]}]}, "structure": {"origin_choice": 2, "cell": {"a": 7.437, "c": 6.504}, "sites": [["La", "4a", 0, 0.75, 0.125], ["Cr", "4b", 0, 0.25, 0.375], ["O", "16h", 0, 0.0756, 0.2065]], "relaxed_in": "r²SCAN+U (U = 1 eV on Cr)", "starting_structure": "a guess, made by putting other elements into another crystal's structure, and relaxing or resizing it with learned potentials"}, "ground_state": {"method": "r²SCAN+U", "program": "dft", "energy_above_hull_meV_per_atom": 2, "magnetic_order": "antiferromagnetic"}, "notes_on_the_results": {"notes": ["Where the gap without exact exchange is narrow or closed, as it is here, HSE06's electronic permittivity can be far off.", "The remaining notes are on the crystal's structure and ground state.", "In our tests on oxides of tetravalent or pentavalent Cr, so narrow a gap in r²SCAN with a U was typically a quarter of HSE06's. So it may be several times too narrow, though the only one that we could set against measurement was too wide."]}, "run_times": {"this_property": ["HSE06 single point (12 atoms, 45 k-points, spin-polarised): 11 min on 16 vCPUs (Intel Xeon).", "HSE06 DFPT permittivity and Born charges with their ground state (12 atoms, 45 k-points, further k-points of its own for the field's response, spin-polarised): 4.1 min on 32 vCPUs (Intel Xeon).", "Together these used 5.0 vCPU-hours."]}}